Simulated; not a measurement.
{"formula": "CuInO(PO4)", "space_group": "Pnma", "property": "vacancy", "of": {"defect": "Cu vacancy", "charge": 0}, "method": {"name": "r²SCAN supercell, relaxed in a fixed cell", "program": "dft", "known_error": "In 25 pure metals the vacancy's energy was 0.3 eV from the measured one on average and up to 1.1 eV off, and five vacancies other than O's in compounds with a gap were 0.2 to 1.1 eV too low; no alloy or metallic compound was checked, and of magnetic compounds only two oxides, whose O vacancies were 0.3 and 0.9 eV too high."}, "notes": ["It is in an antiferromagnetic supercell of 128 atoms that repeats every 12.6 Å.", "In the compound the chemical potential of Cu is at most its element's, and wherever it is lower, the vacancy costs less by as much.", "Only the neutral defect was calculated, though in a crystal with a gap a charged one may cost less.", "The remaining notes are on the crystal's structure and ground state.", "r²SCAN can choose the wrong magnetic order, or give one to a crystal that really has none."], "caution": "Some of these results are doubtful; see the notes after them.", "structure": {"cell": {"a": 7.84, "b": 6.645, "c": 7.277}, "sites": [["Cu", "4a", 0, 0, 0], ["In", "4c", 0.1774, 0.25, 0.2874], ["P", "4c", 0.3951, 0.25, 0.8583], ["O", "4c", 0.0681, 0.25, 0.5489], ["O", "4c", 0.2457, 0.25, 0.9925], ["O", "4c", 0.4319, 0.25, 0.3762], ["O", "8d", 0.1215, 0.563, 0.2308]], "relaxed_in": "r²SCAN", "starting_structure": "a measured one from the Crystallography Open Database"}, "values": {"formation_energy_with_its_atom_put_in_its_element_eV": 3.13, "the_same_with_no_atom_moved_eV": 4.58, "element_as": "fcc Cu (space group Fm-3m)", "change_of_net_moment_muB": 1.0}, "ground_state": {"method": "r²SCAN", "program": "dft", "energy_above_hull_meV_per_atom": 15, "magnetic_order": "antiferromagnetic"}, "notes_on_the_results": {"notes": ["A magnetic order or a slight distortion makes its Cu atoms unlike, and this is the cheapest that was calculated.", "Relaxing moves the nearest atoms: 4 O by 0.06 to 0.29 Å outwards.", "The crystal's gap in r²SCAN is 1.68 eV, and the vacancy leaves 4.0 empty states in it, about 0.5 eV above the valence band. Further empty levels lie down to about 0.3 eV under the conduction band.", "Many real oxides, nitrides and halides trap a hole on one or two anions beside a cation's vacancy, and a functional without exact exchange tends to spread it. So such a vacancy's empty levels may lie much deeper in the gap, and nothing here shows that it is a shallow acceptor.", "A learned potential (PET-OMat) gave DFT its first guesses. It also pushed the atoms around this vacancy to look for other minima, and the lowest that it reached in that way led DFT to the same energy as another starting structure. From the undistorted crystal, DFT reached the same energy. Eight further starting structures for DFT had a new bond between two of the vacancy's anions. Those gave no clearly lower form. Also relaxed: another Cu, at the same energy (its largest move is O's 0.30 Å).", "The remaining notes are on the crystal's structure and ground state.", "Without a U, the gap in r²SCAN of a compound with moments on an open d shell can be several times too narrow."]}, "run_times": {"this_property": ["The learned potential PET-OMat, relaxations of a supercell with a vacancy (127 atoms, 2 defect positions): 5.3 min on 16 vCPUs (AMD EPYC).", "r²SCAN relaxation in a fixed cell, 15 runs (4 k-points, spin-polarised): from 99 s (127 atoms, 7 steps) to 9.1 min (127 atoms, 12 steps) on 16 vCPUs, summing to 60 min.", "r²SCAN single point, 6 runs (spin-polarised): from 24 s (64 atoms, 8 k-points) to 3.0 min (127 atoms, 4 k-points) on 16 vCPUs (Intel Xeon), summing to 11 min.", "Together these used 20 vCPU-hours.", "Its runs, timed or not, include those on the perfect crystal, but not any shared ones behind its element's energy."]}}